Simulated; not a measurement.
{"formula": "CaY2S4", "space_group": "Pnma", "property": "lattice thermal conductivity", "of": {"temperature_K": 300}, "method": {"name": "the phonons' Boltzmann equation with three-phonon, four-phonon and isotope scattering, and wave-like tunnelling between branches, on forces from r²SCAN", "program": "The DFT code, phono3py 4.13 and FourPhonon 1.3, with our own scripts for the force constants", "known_error": "In our test of r²SCAN near 300 K on 44 crystals that are bonded in three dimensions, it lay typically 13% above single crystals' measured values and 50% above polycrystals', and one in ten was off by a factor of 2."}, "notes": ["The crystal is taken as perfectly ordered, and any mixing of its elements on one kind of site, as in a solid solution, would usually lower the conductivity, and greatly if their masses differ widely.", "The conductivity is a mean over directions, for the perfect lattice as it is at 0 K, whether or not that survives to this temperature.", "The force constants were fitted to the forces in 50 randomly displaced supercells, with Born charges found by perturbation theory with r²SCAN.", "The strongest bonds set the cubic forces' share, which says little of a loosely held atom.", "The carriers' medians are weighted by the heat that each mode carries, and that of the free path needn't be the product of the other two. These medians follow whichever modes still carry the heat, so more scattering can raise them.", "The carriers' speed along a direction is only its part that way, and the figures that name no direction are of the mean.", "Branches are counted from the lowest at each wavevector.", "The phonons' mesh has 325 wavevectors, and a listed mode's share of the heat is that of all its equivalent wavevectors together. The modes nearest Γ also stand for the longer waves that the mesh misses, so their shares, and those of the lowest frequencies, depend on the mesh.", "Tunnelling between branches is in the conductivity, and is left out of the shares of the heat and of the medians.", "The grains' walls are taken to scatter every phonon. The values by axis within one grain have the bulk crystal's tunnelling.", "An element's sites are numbered in the order in which the structure lists them.", "Wavevectors q are in the reciprocal axes of the conventional cell.", "The remaining notes are on the crystal's structure and ground state.", "The gap in r²SCAN is typically 20 to 30% too narrow, by our tests."], "caution": "The crystal's structure or ground state is in some doubt; see the notes after the results.", "structure": {"cell": {"a": 12.997, "b": 3.898, "c": 13.133}, "sites": [["Ca", "4c", 0.1298, 0.25, 0.0819], ["Y", "4c", 0.3541, 0.25, 0.2967], ["Y", "4c", 0.3917, 0.25, 0.9168], ["S", "4c", 0.0288, 0.25, 0.8824], ["S", "4c", 0.2442, 0.25, 0.4744], ["S", "4c", 0.2821, 0.25, 0.737], ["S", "4c", 0.4672, 0.25, 0.1173]], "relaxed_in": "r²SCAN", "starting_structure": "a calculated one from the Materials Project"}, "values": {"conductivity_W_per_m_K": 3.5, "conductivity_by_axis_W_per_m_K": {"a": 2.9, "b": 5.1, "c": 2.5}, "isotopically_pure_conductivity_W_per_m_K": 3.5, "conductivity_in_100_nm_grains_W_per_m_K": 2.5, "conductivity_by_axis_within_one_100_nm_grain_W_per_m_K": {"a": 1.8, "b": 4.0, "c": 1.7}, "frequency_below_which_heat_is_carried_in_100_nm_grains_cm-1": {"50%": 71, "90%": 167}, "percent_of_heat_by_the_lowest_three_branches_in_100_nm_grains": 39, "lattice_thermal_diffusivity_mm2_per_s": 2.2, "isochoric_heat_capacity_MJ_per_m3_K": 1.61, "heat_carriers": {"median_free_path_nm": 28, "median_speed_km_per_s": 2.8, "median_lifetime_ps": 8.5, "percent_of_heat_capacity_that_carries_half_the_heat": 0.96}, "heat_carriers_along_the_best_direction": {"median_speed_km_per_s": 2.0, "median_lifetime_ps": 5.6, "percent_of_heat_capacity_that_carries_half_the_heat": 1.8}, "heat_carriers_along_the_worst_direction": {"median_speed_km_per_s": 2.1, "median_lifetime_ps": 15, "percent_of_heat_capacity_that_carries_half_the_heat": 0.23}, "frequency_below_which_heat_is_carried_cm-1": {"50%": 55, "90%": 141}, "percent_of_heat_by_frequency_cm-1": {"0 to 40": 29, "40 to 60": 26, "60 to 80": 12, "80 to 100": 10, "100 to 120": 8, "120 to 140": 4, "140 to 160": 3, "160 to 180": 1, "180 to 200": 2, "over 200": 5}, "percent_of_heat_by_branch": {"1": 14, "2": 18, "3": 22, "4": 4, "5": 4, "6": 3, "7 to 84": 34}, "modes_that_carry_the_most_heat": [{"branch": 3, "at": "q = (1/5, 0, 0)", "equivalent_wavevectors": 2, "frequency_cm-1": 28, "speed_km_per_s": 5.5, "lifetime_ps": 81, "percent_of_heat": 4.7}, {"branch": 3, "at": "q = (0, 1/13, 0)", "equivalent_wavevectors": 2, "frequency_cm-1": 42, "speed_km_per_s": 6.2, "lifetime_ps": 27, "percent_of_heat": 2.8}, {"branch": 3, "at": "q = (1/5, 0, 1/5)", "equivalent_wavevectors": 4, "frequency_cm-1": 41, "speed_km_per_s": 5.5, "lifetime_ps": 25, "percent_of_heat": 2.5}, {"branch": 3, "at": "q = (0, 0, 1/5)", "equivalent_wavevectors": 2, "frequency_cm-1": 28, "speed_km_per_s": 5.5, "lifetime_ps": 44, "percent_of_heat": 2.5}, {"branch": 2, "at": "q = (1/5, 1/13, 1/5)", "equivalent_wavevectors": 8, "frequency_cm-1": 35, "speed_km_per_s": 3.4, "lifetime_ps": 29, "percent_of_heat": 2.4}, {"branch": 2, "at": "q = (1/5, 1/13, 0)", "equivalent_wavevectors": 4, "frequency_cm-1": 28, "speed_km_per_s": 3.3, "lifetime_ps": 48, "percent_of_heat": 2.1}, {"branch": 3, "at": "q = (0, 1/13, 1/5)", "equivalent_wavevectors": 4, "frequency_cm-1": 45, "speed_km_per_s": 5.6, "lifetime_ps": 16, "percent_of_heat": 2.1}, {"branch": 2, "at": "q = (1/5, 0, 1/5)", "equivalent_wavevectors": 4, "frequency_cm-1": 21, "speed_km_per_s": 2.9, "lifetime_ps": 62, "percent_of_heat": 1.7}], "heat_capacity_weighted_anharmonic_linewidth_percent_of_frequency": 1.5, "cubic_forces_at_classical_thermal_displacements_percent_of_harmonic": 18, "four_phonon_percent_of_heat_carrying_phonons_scattering": 5, "tunnelling_percent_of_conductivity": 8}, "ground_state": {"method": "r²SCAN", "program": "dft", "energy_above_hull_meV_per_atom": 0, "magnetic_order": "none"}, "notes_on_the_results": {"notes": ["The conductivity would be 5% higher without four-phonon scattering, and 1% lower in the relaxation-time approximation.", "Our own correction for the longest sound waves, which phono3py's mesh samples poorly, gives 12% of the conductivity.", "Tunnelling isn't calculated again for the mean values without four-phonon scattering, with one isotope of each element and in grains, but is held at 0.28 W/(m K).", "By the fitted force constants, the lowest optical mode at Γ is 41 cm⁻¹, moving the atoms mostly along b, with 58% of its kinetic energy on Y (29% on Y2 and 29% on Y1) and 35% on S; and the lowest mode of the waves that double the cell, at q = (0, 0, 1/2), is 27 cm⁻¹, moving the atoms mostly along b, with 54% of its kinetic energy on Y (27% on Y2 and 27% on Y1), 36% on S and 10% on Ca. Under 40 cm⁻¹ the fit can be off by tens of cm⁻¹, and can hide a weak instability.", "A separate calculation of its harmonic spectrum, by frozen waves, found no imaginary mode at its own wavevectors.", "The remaining notes are on the crystal's structure and ground state.", "Learned potentials relaxed some other structures of this formula and put them higher, and DFT didn't calculate them, so one may still be lower."]}, "run_times": {"this_property": ["Drawing of randomly displaced supercells: 2 s on 4 vCPUs (AMD EPYC).", "r²SCAN single point, 54 runs: from 19 s (84 atoms, 5 k-points) to 97 s (140 atoms, 2×2×2 k-mesh) on 16 vCPUs (AMD EPYC), summing to 36 min.", "r²SCAN DFPT permittivity and Born charges with their ground state (28 atoms, 24 k-points, further k-points of its own for the field's response): 6 s on one H100 GPU.", "phono3py and FourPhonon, phonon Boltzmann transport with three-phonon scattering and randomly sampled four-phonon processes, after a fit of force constants to given forces (28 atoms, 325 three-phonon q-points): 6.1 min on 16 vCPUs (AMD EPYC).", "Together these used 11 vCPU-hours and 6 s of an H100."]}}